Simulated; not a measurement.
{"formula": "CuZn3W4O16", "space_group": "P2", "property": "Bader charges", "method": {"name": "r²SCAN+U (U = 3 eV on Cu and 3 eV on W), with Bader's analysis of the density", "program": "our DFT code", "known_error": "In our tests on over 100 crystals, our DFT code's and VASP's mean charges of an element differed by 0.01 e in the median, and by about 0.3 e at most, in perchlorates, where our DFT code's match a calculation with all the electrons."}, "notes": ["Sites are numbered by element in the order of the structure's list, and are given only where an element's atoms differ by 0.05 e or more.", "A Bader charge is not an oxidation state: in a salt it's usually smaller, and in an alloy it also counts how the atoms share the space.", "Our own script averages the atoms' charges, and gives any maximum of the density on a bond between two like atoms of a non-metal or metalloid to those atoms.", "The values leave out spin–orbit coupling.", "The remaining notes are on the crystal's structure and ground state.", "In our tests on ten oxides and oxychlorides of divalent Cu, the gap in r²SCAN with a U missed measured ones by 0.4 eV on average, and was from 1.0 too narrow to 0.4 too wide.", "r²SCAN+U can choose the wrong magnetic order, or give one to a crystal that really has none."], "caution": "The crystal's structure or ground state is in some doubt; see the notes after the results.", "values": {"mean_charges_e": {"Cu": 1.37, "Zn": 1.46, "W": 3.18, "O": -1.15}, "charges_of_unlike_sites_e": {"O1": -1.1, "O2": -1.19, "O3": -1.2, "O4": -1.12, "O5": -1.1, "O6": -1.2, "O7": -1.2, "O8": -1.12}, "mean_basin_volumes_Å3": {"Cu": 8.9, "Zn": 8.7, "W": 8.8, "O": 12.1}}, "structure": {"cell": {"a": 6.677, "b": 5.757, "c": 6.858, "beta": 92.67}, "sites": [["Cu", "1a", 0, 0.0077, 0], ["Zn", "1d", 0.5, 0.0165, 0.5], ["Zn", "2e", 0.2509, 0.6557, 0.7494], ["W", "1b", 0, 0.1537, 0.5], ["W", "1c", 0.5, 0.159, 0], ["W", "2e", 0.2496, 0.5184, 0.2513], ["O", "2e", 0.0424, 0.7092, 0.2011], ["O", "2e", 0.0499, 0.2318, 0.2379], ["O", "2e", 0.2036, 0.4424, 0.5154], ["O", "2e", 0.2067, 0.9609, 0.5515], ["O", "2e", 0.2868, 0.9707, 0.9541], ["O", "2e", 0.2994, 0.4447, 0.9864], ["O", "2e", 0.4547, 0.2328, 0.2644], ["O", "2e", 0.4559, 0.7138, 0.2992]], "relaxed_in": "r²SCAN+U (U = 3 eV on Cu and 3 eV on W)", "starting_structure": "a calculated one from the Materials Project"}, "ground_state": {"method": "r²SCAN+U", "program": "our DFT code", "energy_above_hull_meV_per_atom": 5, "magnetic_order": "ferromagnetic", "kind_of_order_is_decided_in_this_method": false}, "notes_on_the_results": {"notes": ["The remaining notes are on the crystal's structure and ground state.", "The magnetic order is undecided, since the lowest states are too close to rank with confidence.", "The gap depends on the order: in r²SCAN+U and on the same k-points, another state, with opposed spins and no net moment, has a gap that is 0.16 eV wider."]}, "run_times": {"this_property": ["Our DFT code, r²SCAN+U single point with Bader charges (24 atoms, 144 k-points, spin-polarised): 1.8 min on 16 vCPUs (AMD EPYC)."]}}